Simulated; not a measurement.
{"formula": "Sc2MgZn3", "space_group": "P-3m1", "property": "orbital make-up of the electronic states", "method": {"name": "r²SCAN, with Löwdin's projections of the states", "program": "our DFT code", "known_error": "In our tests on 61 crystals, our DFT code and VASP agreed within 0.05 eV on a centre and 1 point on a share nine times in ten, but another choice of orbitals often changes a share by 10 to 60% of itself, and typically moves a centre by 0.1 eV, or by 0.3 for an early metal's d and 0.7 for a metal's p."}, "notes": ["Our DFT code projects the states on free atoms' orbitals, made orthogonal by Löwdin's method, and our own script averages over energy, so counts and shares are approximate.", "A shell's centre is the mean energy of the middle 80% of its filled states, over all its element's atoms, and its marks are the means around their 10% and 90% points. Its count includes its share of the bonds, so a formally empty shell has one too.", "In our tests against measurement (in arXiv:1505.05245 and arXiv:2007.11150), r²SCAN put the d states of Zn and Cd 1.6 to 3.2 eV too high.", "Energies are from the Fermi level, and states are counted down to −17 eV. A shell may have gaps between its marks, so its centre is a mean and needn't be a level. Weight in a distant band can pull a mark far out, and the centre too.", "Densities of states are of both spins, and are converged to about 5%, except beside narrow peaks and in dips. Those at the Fermi level are averaged over about 0.1 eV, so beside a steep edge they take in its tail.", "The rest of the states lies in shells that aren't named, such as most elements' outer s, or in no orbital, as between the atoms. Most metals' empty p shells aren't projected on, so their neighbours' counts and shares take in part of that weight.", "The d shell of Sc is wide enough to take in part of the neighbours' states, so its weight in the filled states and at the Fermi level can be too high."], "structure": {"cell": {"a": 4.649, "c": 5.731}, "sites": [["Sc", "2d", "1/3", "2/3", 0.3147], ["Mg", "1a", 0, 0, 0], ["Zn", "1b", 0, 0, 0.5], ["Zn", "2d", "1/3", "2/3", 0.8184]], "relaxed_in": "r²SCAN", "starting_structure": "a guess, made by putting other elements into another crystal's structure, and relaxing or resizing it with learned potentials"}, "values": {"filled_shells": {"Sc 3d": {"electrons_per_atom": 2.3, "centre_eV": -1.59, "lower_mark_eV": -4.7, "upper_mark_eV": -0.2}, "Zn 3d": {"electrons_per_atom": 9.9, "centre_eV": -7.37, "lower_mark_eV": -7.5, "upper_mark_eV": -7.2}}, "states_at_the_fermi_level_per_eV_per_atom": 0.57, "mean_states_per_eV_per_atom_in_ranges_from_the_fermi_level": {"−1.5 to 0 eV": 0.57, "−0.3 to 0 eV": 0.58, "0 to 0.3 eV": 0.51, "0 to 1.5 eV": 0.51}, "shares_at_the_fermi_level_percent": {"Sc 3d": 66, "Zn 3d": 1, "the rest": 33}, "states_at_the_fermi_level_per_eV_per_atom_of_its_element": {"Sc 3d": 1.11, "Zn 3d": 0.013}}, "ground_state": {"method": "r²SCAN", "program": "our DFT code", "energy_above_hull_meV_per_atom": 8, "magnetic_order": "none"}, "notes_on_the_results": {"notes": ["Within 1.5 eV of the Fermi level the density of states, per eV and atom and averaged over about 0.1 eV, is highest (0.95) at +1.45 eV. Within 1.5 eV of the Fermi level it is lowest (0.35) at −0.70 eV."]}, "run_times": {"this_property": ["Our DFT code, r²SCAN single point with density of states (6 atoms, 486 k-points, 3,072-point k-mesh for the density of states): 11 s on 16 vCPUs (AMD EPYC)."]}}